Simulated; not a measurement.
{"material": "amorphous Al₇₁B₂₉ oxide", "nominal_atomic_percent": {"Al": 28.4, "B": 11.6, "O": 60.0}, "how_its_cells_were_made": "The learned potential PET-MAD-S 1.6 cooled 6 melts of about 100 atoms (starting temperature 3400 to 3700 K) at 93 to 100 K/ps, with its pressure corrected to DFT's, to 45% of their starting temperature, and then to 300 K in a few ps. VASP, in r²SCAN+rVV10 without spin, then relaxed each glass's atoms and volume at 0 K. Springs kept the hot anions from pairing. So fast a quench leaves more disorder than a real glass has, and the composition may really crystallise or unmix.", "cell": "Number 6 of 6. One cell's values scatter about the glass's.", "atoms_in_the_cell": {"Al": 28, "B": 12, "O": 60}, "structure": {"method": "A learned potential's quench, last relaxed in r²SCAN+rVV10 by our DFT code.", "cubic_cell_side_angstrom": 10.069, "positions_angstrom": {"Al": [[6.43, 1.39, 1.21], [7.28, 4.52, 2.66], [2.38, 0.7, 7.43], [2.02, 3.3, 1.08], [4.42, 3.0, 9.33], [0.58, 7.04, 9.87], [8.39, 1.41, 6.46], [1.36, 4.47, 3.6], [2.67, 6.54, 1.84], [4.53, 4.77, 3.56], [3.28, 3.07, 5.66], [5.05, 4.85, 6.73], [4.38, 8.08, 6.58], [2.8, 8.64, 4.46], [1.15, 7.46, 7.2], [8.39, 8.88, 1.02], [2.13, 4.59, 8.2], [8.95, 3.84, 0.63], [9.91, 9.92, 8.38], [2.49, 9.35, 0.25], [0.6, 8.78, 2.72], [5.98, 7.17, 8.58], [8.06, 0.58, 3.89], [5.81, 6.9, 1.7], [6.16, 2.37, 4.33], [9.5, 1.24, 1.07], [7.13, 4.48, 8.59], [5.33, 9.54, 3.57]], "B": [[4.69, 0.65, 7.92], [9.69, 2.99, 8.13], [6.83, 9.71, 7.64], [7.87, 7.92, 4.38], [7.75, 4.23, 5.9], [5.28, 8.99, 0.74], [9.29, 3.14, 3.35], [0.48, 10.0, 5.44], [6.61, 5.99, 4.56], [8.01, 6.11, 0.28], [2.73, 0.8, 2.44], [9.93, 6.74, 4.85]], "O": [[4.3, 5.9, 2.16], [3.88, 1.7, 8.24], [3.28, 4.35, 6.9], [6.05, 0.73, 7.99], [2.28, 7.55, 0.44], [9.94, 7.07, 6.13], [2.13, 7.64, 3.12], [2.38, 1.68, 6.0], [6.65, 6.14, 3.08], [0.73, 3.66, 7.92], [3.5, 0.14, 3.39], [5.2, 8.49, 2.17], [8.2, 2.38, 3.64], [2.81, 2.09, 2.07], [9.2, 7.68, 3.98], [6.2, 8.52, 7.49], [8.01, 2.2, 1.04], [7.54, 4.75, 4.63], [9.02, 4.21, 2.47], [3.93, 9.69, 7.39], [9.41, 5.71, 0.2], [9.12, 0.04, 2.44], [4.8, 6.55, 7.44], [8.15, 9.88, 7.41], [10.0, 8.03, 1.26], [2.86, 3.8, 9.67], [6.63, 9.71, 0.7], [6.97, 4.82, 6.84], [7.6, 7.25, 1.05], [0.89, 9.77, 6.74], [1.16, 9.46, 4.39], [9.14, 0.01, 9.97], [1.72, 10.05, 1.78], [1.58, 6.21, 8.43], [2.61, 7.81, 6.14], [8.52, 3.18, 6.2], [0.38, 2.72, 0.73], [7.23, 9.03, 3.89], [2.99, 4.13, 4.2], [5.05, 3.07, 5.54], [4.19, 9.74, 0.32], [6.97, 1.15, 5.36], [1.68, 0.2, 9.02], [5.25, 5.63, 4.97], [5.42, 4.14, 8.48], [0.49, 2.95, 3.71], [9.59, 1.65, 7.84], [5.26, 2.39, 0.56], [0.16, 8.16, 8.56], [1.82, 4.91, 1.91], [4.59, 8.61, 4.89], [5.33, 7.62, 0.06], [6.14, 1.01, 3.01], [0.47, 5.7, 4.31], [7.41, 6.21, 8.97], [5.8, 3.63, 3.07], [9.38, 0.56, 5.18], [8.6, 3.56, 8.89], [7.2, 7.08, 5.2], [7.3, 4.85, 0.79]]}}, "density": {"method": "The volume that VASP's r²SCAN+rVV10 gave after the learned potential's quench.", "known_error": "It was 4% from the measured density (root mean square) in 45 oxide glasses and dense films.", "g_per_cm3": 3.0}, "thermal_conductivity": {"method": "Calculated by the harmonic theory of Allen and Feldman, in r²SCAN+rVV10 without spin, by our plane-wave PAW DFT code. That relaxed the cell's atoms again at its volume, to 0.003 eV/Å, and found its force constants by perturbation theory, at 500 eV and Γ. They were interpolated to 4×4×4 wavevectors, with the long-ranged forces of the Born charges. A mode's diffusivity sums its couplings to the others by the heat flux, and we gave that sum's delta function a Gaussian's standard deviation of 1.7 meV, which is four spacings of the lower half of the modes. The modes have Bose–Einstein statistics, and the structure is frozen at every temperature. Anharmonicity, the long free paths of sound waves, any electrons' heat and a film's interfaces are left out.", "known_error": "It usually reads low, and it failed its check on films. For about 55 bulk oxide glasses at room temperature, it gave a median 0.8 of the measured value, and 0.65 to 1.1 for eight in ten. About a quarter of those were measured as diffusivities, which we multiplied by our own heat capacities. For 19 oxide and nitride films the median was 0.8 too, but that range was 0.5 to 1.6, and it predicted the changes between one laboratory's films no better than assuming none. In–Zn and In–Ga–Zn oxides read 0.45 to 0.75, and no oxide of Hf or Zr could be checked. Other temperatures are nearly unchecked, and the cold values can be much lower still, as Si₃N₄'s was at 100 K.", "cautions": ["Some of these results are doubtful; see the notes after them."], "at_300_k_w_per_m_k": 1.28, "along_x_y_and_z_at_300_k_w_per_m_k": [1.25, 1.28, 1.31], "by_temperature_w_per_m_k": {"100 K": 0.495, "150 K": 0.777, "200 K": 0.996, "250 K": 1.16, "300 K": 1.28, "400 K": 1.44, "500 K": 1.53, "600 K": 1.59}, "notes_on_the_results": {"cautions": ["In this cell, halving or doubling the Gaussian changes the value at 100 K by 10%."]}}, "dielectric_response": {"method": "Perturbation theory in r²SCAN+rVV10 by our DFT code, on a shifted 2×2×2 mesh, with the ions' part from the harmonic modes at Γ. One soft mode can dominate that part in a cell.", "known_error": "These weren't themselves checked against measurements. In 356 oxide cells both constants were a median 2% above those of a method in VASP, whose static constant erred by about 25% against measured oxides. That one was 1.6 to 1.8 times too high for five of nine films with much La or Zr, and only 0.4 to 0.6 of the four highest measured constants, those of Nb₂O₅, SrTa₂O₆, LaLuO₃ and a bismuth borate.", "electronic_dielectric_constant": 2.74, "static_dielectric_constant": 7.15, "mean_born_charges_e": {"Al": 2.82, "B": 2.27, "O": -1.77}}, "run_times": ["r²SCAN+rVV10 relaxation, perturbation theory with a field and Allen–Feldman sums in our DFT code (100 atoms): 349 s on 16 vCPUs (AMD EPYC)."]}